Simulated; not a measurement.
{"what": "the Si 2p, Hf 4f and O 1s XPS lines at a defect", "defect": "a vacancy of O", "place": "0.4 Å into the amorphous HfSiO₄ from interface 1, the upper (001) face of Si under HfSiO₄", "stack": "HfSiO₄ on Si(001)", "model": "The clean cell has 234 atoms and is 10.9 × 10.9 Å in the plane. It repeats 17 Å of Si and 16 Å of amorphous HfSiO₄, with no vacuum. The cell is a periodic stack of 17 Å of Si(001), at its own r²SCAN lattice in the plane, and 16 Å of amorphous HfSiO₄, of about 5.5 g/cm³. The channel's two faces have 24 Si–O and 4 Si–H bonds, and 2 Si–Si between their own atoms. The film has just enough oxygen to close every shell. The learned potentials NEP89 and PET-MAD melted the film and cooled it over about 160 ps, with restraints that kept the faces' chosen bonds, the layers and a small dipole, and kept it from crystallising. It was chosen from several such quenches for a clean gap and a weak field in the channel, in r²SCAN. r²SCAN made and undid 24 defects in it, to let it settle, and relaxed its atoms and its period. A real interface has many local structures, and this is only one model.", "method": "XPS binding energies by ΔSCF in VASP 6.6.1, with plane waves to 420 eV and PAW potentials, in the screened hybrid HSE06, the meta-GGA r²SCAN and the GGA PBEsol, each self-consistent. A binding energy is the total energy with one core electron taken from one atom, less the ground state's, with the atoms held. The valence electrons relax about the hole. The hole is spherical and has no spin, and the other core electrons are frozen, so there are no multiplets, spin–orbit splittings, satellites or widths. The structures were relaxed beforehand in our DFT code's HSE06. The runs have the one k-point (¼, ¼, ¼). The electron leaves the cell, and the hole's periodic images are removed by this study's own solution of Komsa and Pasquarello's model, with the layers' calculated optical permittivities. That leaves a lone hole at its nearest interface, with the thick layer on each side going on for ever, and with any layer of under 8.5 Å between them as it is. No layer has free carriers. The defect has the lowest form that a search found near its site, from starts that were built by rule or proposed by learned potentials. It's named as it was built, and its bonds show what it became. Only a few of the added and near atoms have a hole. Most near ones were picked for a bond to an added atom or for the largest change of their potential in our DFT code, so they aren't typical. Each charge has the spin that a search for lower electronic states found in our DFT code, and keeps it with the hole. Of the charges that stayed at the defect, those given are up to three that HSE06 has lowest as the Fermi level crosses the gap of Si, with the one at its top, and the neutral one of a bare O vacancy. None under −4 was tried, and those over +4 only for some impurities and added protons. The defect's own images are removed by that model too, with static permittivities, and its cell is lined up with the clean stack at the far atoms. The PAW files are H, Hf_sv_GW, O and Si_GW. VASP's warning from BRMIX comes once, as a charged cell's run starts from neutral atoms' densities, and is harmless there. Where mixing didn't settle, a run went on by direct minimisation, and any error from FEXCP is that first try's.", "known_errors": "Against measurements, this study's HSE06 values (r²SCAN's at metals) were off on average by 0.32 eV (28.4%) in 55 shifts of atoms at interfaces or defects (with the right sign in 50 of the 51 of 0.3 eV or more), 0.33 eV (12.1%) in 16 shifts between layers (with the right sign in 16 of the 16 of 0.3 eV or more) and 0.42 eV (42% of a typical shift of 1 eV) in 38 lines counted from another element's or from a metal's Fermi level. Our marks are 25% with nine right signs in ten for each of the first two groups, and 0.5 eV for the third. By those, the first misses. Without GeO₂'s values, whose miss led us to change Ge's PAW file, the first group was 0.29 eV (26.6%) off, and the first misses. 49 more measured values have no calculated one. A measured peak's assignment to a bonding is itself often inferred, and some were measured on another shell, as Ga's and Ge's 3d. Of the shifts in the first two groups, Si's 36 were 0.20 eV (10.8%) off; O's 12 were 0.50 eV (32.1%) off. As a test of the frozen core, HSE06's shifts between gas molecules were set against all-electron ΔSCF in PySCF: Si 2p was, on average over 5 shifts, 0.26 eV (12%) too large; Hf 4f was, on average over 3 shifts, 0.29 eV (21%) too large; O 1s was, on average over 15 shifts, 0.02 eV (1%) off. In r²SCAN, a cell of twice the area moved six shifts in three clean stacks by up to 0.04 eV (4% of a shift of 1 eV), and a 4 × 4 mesh of k-points by up to 0.01. A shift between two layers includes this model's interface dipole. Its error can only be judged from the band offsets, which have the functional's own error too. Over this study's defects the size checks average 0.02, 0.03 and 0.07 eV at charges 0, ±1 and ±2 (about 9, 3 and 6% of the initial-state changes), though far-reaching forms have none. At ±3 and ±4, where few have one, the correction for the defect's images averages 0.4 eV (25%). No higher charge has one, so those are the least sure. ", "notes": ["A hole and its periodic images can pull an empty level under the filled ones, and the lowest state then has electrons in that level, which sudden photoemission need not put there. Where that happened or was likely, or the run didn't settle, the value is instead that of the state which direct minimisation reaches from the ground state's orbitals, with no empty bands, of which VASP warns. That is so in HSE06, r²SCAN and PBEsol for Hf144 in the clean stack and Hf152 in the clean stack."], "conventions": "A shift is positive where the binding energy is higher, and counts from a layer's mean line in the clean stack: Si 2p from that of the Si and Hf 4f and O 1s from that of the amorphous HfSiO₄. A mean line is that of the layer's regular inner atoms, with their mean initial state and the mean screening of up to three of them. A shift's initial-state part is that of the core's Kohn–Sham level in the ground state, and its final-state part is the rest, which comes from how the hole is screened. Each binding energy is calculated as a difference from the same line in a gas, and put on an absolute scale by the measured Si 2p at 107.3 eV in SiH₄ (as given in Ozaki, arXiv:1607.05544, 2016) and O 1s at 539.9 eV in H₂O (as given in Huang, J. Chem. Theory Comput., 20, 7990, 2024). A shift uses no measured value. The valence edge of Si is its bulk's, at the layer's middle in the clean stack, in each functional's own bands, and a crystal's includes spin–orbit coupling. Its distance from this cell's last filled level is our DFT code's, with r²SCAN's for PBEsol. A measurement from the Fermi level is higher by that level's height over the edge. An IAO charge is an atom's charge in our DFT code's intrinsic atomic orbitals, in HSE06, without the hole. Atoms keep their numbers in the clean stack. A depth counts from the plane that divides two layers, which an interface's own atoms can lie on either side of. Interface 1 is the upper (001) face of Si under HfSiO₄. Interface 2 is the lower (001) face of Si under HfSiO₄. Added atoms follow the last. A change is an atom's binding energy with the defect, less its own in the clean stack. Places in Å count from the defect's centre, with z across the layers. A size check is what a cell of twice the area, relaxed again, would add to a line's initial-state part, going by the potential at that atom in our DFT code's HSE06. The values don't include it.", "mean_lines_of_the_clean_stack": [{"line": "Si 2p", "layer": "Si", "inner_atoms": 71, "of_which_a_hole_counts_in_the_mean": 1, "shift_eV": "the zero", "Si 2p binding energy from the valence edge of Si, eV": {"HSE06": 99.15, "r²SCAN": 99.3, "PBEsol": 99.62}, "standard_deviation_of_their_initial_state_shifts_in_PBEsol_eV": 0.08, "slope_of_the_layer's_initial_state_shifts_along_z_in_PBEsol_eV_per_nm": 0.09, "part of the line that is screening by the other layers, in the continuum model, eV": 0.02}, {"line": "Hf 4f", "layer": "amorphous HfSiO₄", "inner_atoms": 13, "of_which_a_hole_counts_in_the_mean": 3, "shift_eV": "the zero", "Hf 4f binding energy from the valence edge of Si, less that of gaseous HfF₄ from the vacuum, eV": {"HSE06": -8.24, "r²SCAN": -7.96, "PBEsol": -7.85}, "standard_deviation_of_their_initial_state_shifts_in_PBEsol_eV": 0.38, "slope_of_the_layer's_initial_state_shifts_along_z_in_PBEsol_eV_per_nm": 0.19, "part of the line that is screening by the other layers, in the continuum model, eV": -0.15}, {"line": "Si 2p", "layer": "amorphous HfSiO₄", "inner_atoms": 17, "of_which_a_hole_counts_in_the_mean": 3, "shift_eV": {"HSE06": 3.39, "r²SCAN": 3.46, "PBEsol": 3.1}, "Si 2p binding energy from the valence edge of Si, eV": {"HSE06": 102.54, "r²SCAN": 102.76, "PBEsol": 102.71}, "standard_deviation_of_their_initial_state_shifts_in_PBEsol_eV": 0.26, "slope_of_the_layer's_initial_state_shifts_along_z_in_PBEsol_eV_per_nm": 0.19, "part of the line that is screening by the other layers, in the continuum model, eV": -0.15}, {"line": "O 1s", "layer": "amorphous HfSiO₄", "inner_atoms": 56, "of_which_a_hole_counts_in_the_mean": 3, "shift_eV": "the zero", "O 1s binding energy from the valence edge of Si, eV": {"HSE06": 531.21, "r²SCAN": 531.48, "PBEsol": 531.69}, "standard_deviation_of_their_initial_state_shifts_in_PBEsol_eV": 0.43, "slope_of_the_layer's_initial_state_shifts_along_z_in_PBEsol_eV_per_nm": 0.19, "part of the line that is screening by the other layers, in the continuum model, eV": -0.12}], "the_same_atoms_in_the_clean_stack": [{"atom": "Si99", "place": "0.7 Å into the Si from interface 1", "bonds_angstrom": {"O110": 1.621, "O106": 1.642, "Si96": 2.308, "Si89": 2.317}, "iao_charge": 1.07, "Si 2p shift, eV": {"HSE06": 1.31, "r²SCAN": 1.36, "PBEsol": 1.18}, "parts_of_PBEsol's_shift_eV": {"initial_state": 0.52, "final_state": 0.66}}, {"atom": "Hf178", "place": "2.0 Å into the amorphous HfSiO₄ from interface 1", "bonds_angstrom": {"O203": 1.927, "O110": 1.927, "O111": 2.088, "O170": 2.143, "O171": 2.214, "O192": 2.398}, "iao_charge": 1.65, "Hf 4f shift, eV": {"HSE06": -0.14, "r²SCAN": -0.21, "PBEsol": -0.23}, "parts_of_PBEsol's_shift_eV": {"initial_state": 0.03, "final_state": -0.26}}, {"atom": "O111", "place": "1.0 Å into the amorphous HfSiO₄ from interface 1", "bonds_angstrom": {"Si100": 1.635, "Hf178": 2.088, "Hf196": 2.314}, "bond_angles_degrees": [105, 109, 146], "iao_charge": -0.84, "O 1s shift, eV": {"HSE06": -0.14, "r²SCAN": -0.14, "PBEsol": -0.14}, "parts_of_PBEsol's_shift_eV": {"initial_state": 0.46, "final_state": -0.6}}], "with_the_defect": [{"charge": "0", "net_spin_moment_mu_B": 0, "Fermi levels at which our DFT code's HSE06 has it lowest of the charges that stayed at the defect, in eV over the valence edge of Si where that layer comes nearest, in a gap of 1.13 eV": [0.0, 1.13], "place": "0.4 Å into the amorphous HfSiO₄ from interface 1", "new_bonds_angstrom": {"Si99–Hf178": 2.79}, "broken_bonds_angstrom": {"O111–Hf196": 3.31}, "atoms_with_a_hole": [{"atom": "Si99", "which": "1.3 Å from the defect's centre", "place": "0.4 Å into the Si from interface 1", "bonds_angstrom": {"O106": 1.671, "Si89": 2.358, "Si96": 2.365, "Hf178": 2.792}, "iao_charge": 0.31, "Si 2p shift, eV": {"HSE06": 0.28, "r²SCAN": 0.29, "PBEsol": 0.25}, "parts_of_PBEsol's_shift_eV": {"initial_state": -0.09, "final_state": 0.34}, "change_eV": {"HSE06": -1.04, "r²SCAN": -1.07, "PBEsol": -0.93}, "parts_of_PBEsol's_change_eV": {"initial_state": -0.61, "final_state": -0.32}, "size_check_eV": 0.03}, {"atom": "Hf178", "which": "1.6 Å from the defect's centre", "place": "1.7 Å into the amorphous HfSiO₄ from interface 1", "bonds_angstrom": {"O203": 1.926, "O111": 1.942, "O170": 2.138, "O171": 2.188, "O192": 2.765, "Si99": 2.792}, "iao_charge": 1.48, "Hf 4f shift, eV": {"HSE06": -0.81, "r²SCAN": -0.82, "PBEsol": -0.75}, "parts_of_PBEsol's_shift_eV": {"initial_state": -0.06, "final_state": -0.69}, "change_eV": {"HSE06": -0.67, "r²SCAN": -0.61, "PBEsol": -0.52}, "parts_of_PBEsol's_change_eV": {"initial_state": -0.09, "final_state": -0.43}, "size_check_eV": 0.0}, {"atom": "O111", "which": "2.1 Å from the defect's centre", "place": "0.5 Å into the amorphous HfSiO₄ from interface 1", "bonds_angstrom": {"Si100": 1.616, "Hf178": 1.942}, "bond_angles_degrees": [178], "iao_charge": -0.81, "O 1s shift, eV": {"HSE06": -0.65, "r²SCAN": -0.61, "PBEsol": -0.58}, "parts_of_PBEsol's_shift_eV": {"initial_state": 0.12, "final_state": -0.7}, "change_eV": {"HSE06": -0.51, "r²SCAN": -0.47, "PBEsol": -0.44}, "parts_of_PBEsol's_change_eV": {"initial_state": -0.33, "final_state": -0.11}, "size_check_eV": -0.01}], "near_atoms_angstrom": {"Si99": [-0.75, -0.82, -0.76], "Hf178": [0.17, 0.74, 1.36], "O111": [1.35, 1.62, 0.1], "O171": [-1.46, -0.39, 2.28], "O106": [-1.86, -2.0, -0.36], "O203": [1.57, -0.04, 2.43], "Si96": [-2.03, 0.63, -2.13], "Si89": [0.71, -2.04, -2.16], "O170": [-1.17, 2.26, 2.04], "Si100": [2.34, 2.31, -0.98], "O109": [2.06, -3.2, 0.7], "Si162": [-1.52, -1.86, 3.05], "O227": [-0.45, -2.97, 2.48], "O115": [-3.57, 1.38, 0.85], "Si83": [-0.64, 2.01, -3.49], "O192": [1.1, 3.15, 2.37], "Hf134": [-2.93, 1.1, 2.68]}, "PBEsol's initial-state changes of the near atoms' lines, with no hole, eV": {"Si99 2p": -0.61, "Hf178 4f": -0.09, "O111 1s": -0.33, "O171 1s": 0.15, "O106 1s": -0.26, "O203 1s": 0.14, "Si96 2p": 0.07, "Si89 2p": 0.05, "O170 1s": 0.14, "Si100 2p": -0.28, "O109 1s": -0.02, "Si162 2p": 0.05, "O227 1s": 0.02, "O115 1s": 0.04, "Si83 2p": -0.1, "O192 1s": -0.05, "Hf134 4f": 0.06}}], "agreement_of_the_functionals_on_the_changes": {"margin": 0.1, "all methods": {"on_each_atom's_sign": {"agree": 3, "disagree": 0}, "on_each_pair's_order": {"agree": 2, "disagree": 0, "too_close_to_tell": 1}}, "r²SCAN against HSE06": {"on_each_atom's_sign": {"agree": 3, "disagree": 0}, "on_each_pair's_order": {"agree": 3, "disagree": 0}, "mean_difference": 0.0233, "mean_absolute_difference_as_percent_of_the_mean_size": 5.9, "mean_absolute_difference_in_changes_between_atoms_as_percent_of_their_mean_size": 17.0}, "PBEsol against HSE06": {"on_each_atom's_sign": {"agree": 3, "disagree": 0}, "on_each_pair's_order": {"agree": 2, "disagree": 0, "too_close_to_tell": 1}, "mean_difference": 0.11, "mean_absolute_difference_as_percent_of_the_mean_size": 14.9, "mean_absolute_difference_in_changes_between_atoms_as_percent_of_their_mean_size": 15.1}}, "median minutes for one hole on 32 CPUs, with each functional starting from the last one's orbitals": {"PBEsol": 4.6, "r²SCAN": 5.9, "HSE06": 27.9}, "run_times": ["single points of the ground state in VASP, in PBEsol, then r²SCAN, then HSE06, 2 runs (233 to 234 atoms): 1,884 to 3,234 s each on 32 vCPUs (Intel Xeon).", "single points with a core hole in VASP, in PBEsol, then r²SCAN, then HSE06, 16 runs (233 to 234 atoms): 1,469 to 8,796 s each on 32 vCPUs (AMD EPYC, Intel Xeon).", "single points with a core hole and no empty bands in VASP, from PBEsol's ground state, in PBEsol, then r²SCAN (234 atoms): 845 s on 32 vCPUs (AMD EPYC).", "single points with a core hole and no empty bands in VASP, from PBEsol's ground state, in PBEsol, then r²SCAN, then HSE06, 2 runs (234 atoms): 7,949 to 12,968 s each on 32 vCPUs (AMD EPYC)."]}